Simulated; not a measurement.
{"formula": "SrNiPdO4", "space_group": "Imma", "property": "Bader charges", "method": {"name": "r²SCAN+U (U = 2.4 eV on Ni), with Bader's analysis of the density", "program": "our DFT code", "known_error": "In our tests on over 100 crystals, our DFT code's and VASP's mean charges of an element differed by 0.01 e in the median, and by about 0.3 e at most, in perchlorates, where our DFT code's match a calculation with all the electrons."}, "notes": ["Sites are numbered by element in the order of the structure's list, and are given only where an element's atoms differ by 0.05 e or more.", "A Bader charge is not an oxidation state: in a salt it's usually smaller, and in an alloy it also counts how the atoms share the space.", "Our own script averages the atoms' charges, and gives any maximum of the density on a bond between two like atoms of a non-metal or metalloid to those atoms.", "The remaining notes are on the crystal's structure and ground state.", "In our tests on oxides of divalent Mn or Ni, the gap in r²SCAN with a U was mostly too narrow, by up to 1.8 eV.", "r²SCAN+U can choose the wrong magnetic order, or give one to a crystal that really has none."], "caution": "The crystal's structure or ground state is in some doubt; see the notes after the results.", "values": {"mean_charges_e": {"Sr": 1.59, "Ni": 1.29, "Pd": 1.45, "O": -1.08}, "charges_of_unlike_sites_e": {"O1": -1.15, "O2": -1.01}, "mean_basin_volumes_Å3": {"Sr": 18.1, "Ni": 10.1, "Pd": 11.7, "O": 12.8}}, "structure": {"cell": {"a": 6.095, "b": 6.147, "c": 9.713}, "sites": [["Sr", "4e", 0, 0.25, 0.6364], ["Ni", "4c", 0.25, 0.25, 0.25], ["Pd", "4a", 0, 0, 0], ["O", "8h", 0, 0.0273, 0.208], ["O", "8i", 0.213, 0.25, 0.0241]], "relaxed_in": "r²SCAN+U (U = 2.4 eV on Ni)", "starting_structure": "a calculated one from the Alexandria database"}, "ground_state": {"method": "r²SCAN+U", "program": "our DFT code", "energy_above_hull_meV_per_atom": 102, "magnetic_order": "ferromagnetic", "kind_of_order_is_decided_in_this_method": false}, "notes_on_the_results": {"notes": ["The remaining notes are on the crystal's structure and ground state.", "The magnetic order is undecided, since the lowest states are too close to rank with confidence.", "The gap depends on the order: in r²SCAN+U and on the same k-points, another state, with opposed spins and no net moment, has a gap that is 0.13 eV wider."]}, "run_times": {"this_property": ["Our DFT code, r²SCAN+U single point with Bader charges (14 atoms, 6×6×6 k-mesh, spin-polarised): 27 s on 16 vCPUs (AMD EPYC)."]}}